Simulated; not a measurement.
{"film": "amorphous InGaZnO₄ of low density (5.24 g/cm³)", "defect": "one or two trapped holes", "series": "Trapped holes in amorphous InGaZnO₄ of low density (5.24 g/cm³), from site to site", "method": "Plane-wave PAW DFT in our DFT code, at the one k-point (¼, ¼, ¼) and at the film's own fixed lattice. r²SCAN found the structures, with the middle of a smooth cutoff at 330 eV in the searches and then at 540 eV. HSE06, DD-PBE0 and HISS are single points at those structures, at 510 eV. DD-PBE0 has 1/ε∞ = 0.307 of exact exchange, by the film's calculated ε∞, and HISS is a double range-separated hybrid. An even number of electrons was relaxed without spin, and then tested for a lower magnetic state in r²SCAN, but not in the hybrids. \"HSE06, relaxed\" is no single point, but has each structure converged again in HSE06. At each charge DFT relaxed starting structures about the site. Where a first round of those gave a form of the wanted sort, with an even number of electrons, a learned potential proposed more. The lowest form of that sort was taken, which needn't be the lowest in the cell. Where hops were searched, it then settled, step by step, into any lower minimum that it reaches with its charge kept, either over less than 0.2 eV or, if that minimum is no hop away, by a way no higher than its lowest hop. The film wasn't annealed about it. No atom comes or goes, and charge 0 is the perfect film. At +2 two O are bonded, as a peroxide. The first starts lay within about 3.5 Å of the chosen O, and were followed wherever they relaxed to. At +1 one hole is trapped, within 4.2 Å of the chosen O, and may lie on other atoms. A single hole counts as trapped if two atoms have at least 0.45 of its spin in r²SCAN, by Hirshfeld's moments. r²SCAN tends to spread a hole, and to distort the film too little about it. It may find none where a hybrid would, and the hybrids' single points may bind one too weakly. That, or a missed form, would make the correlation energy U too low. So a hole was also relaxed in HSE06 directly, with the metals pushed back from one O near the defect, and the spin set there. It began from r²SCAN's lowest minimum, or from the form with no hole, and r²SCAN's starts may include its result. In \"HSE06, relaxed\", levels and comparisons between sites take the lower of the two forms, unless that hole went over 4.2 Å away. Where it's over 0.1 eV the lower, those comparisons leave out the other methods' values that involve this charge, as a film's means always do. They leave out those values in every method where HSE06's hole didn't stay at the defect, and r²SCAN's lies over 0.2 eV above one that spread or went elsewhere. A formation energy has the Fermi level at the same method's conduction edge and has Kumagai and Oba's correction for a charge's images. A level (q/q′) is the Fermi level at which those charges' lowest forms tie. Unless they say otherwise, levels are counted from the same method's conduction edge in the perfect cell, with its atoms at rest, so a positive one is in the band. The valence edge is that cell's highest filled level, and a level under it means that the holes would rather be in the band. Two charges' forms may lie at different places, and what is calculated from both then includes the energy of that move. The edges are from a 2×2×2 mesh through Γ. Electrons that spread over more than a quarter of the atoms are the band's, and give no value. Atoms' charges and spins, lengths and harmonic wavenumbers are r²SCAN's, the last with all but the defect's own atoms held. A free energy adds the ideal gases, those atoms' modes and an O₂'s spin states, less the chosen O's three modes for each O of the film that those atoms include or replace, and no other change in the film's vibrations or edges. To see whether the glass itself had relaxed, each of r²SCAN's forms was undone and relaxed, which can miss a gain. A form one hop away wasn't, and may include one. It's the end of a hop that was recorded, and others may end lower. In, Ga and Zn count as bonded to O, F or N within 2.65, 2.35 and 2.5 Å, and to Cl within 0.35 more. Two anions are bonded within 2.1 Å, or 2.3 with Cl. A metal's count of O leaves out an added O₂. Its bond to O is broken or made if it passes that length by 0.15 Å on both sides. Coordinates are in Å from the middle of the defect's anions, or from the O that has most of a lone hole, as are a form's distances to the chosen site and to other forms. The film's change leaves out any atom that is added or taken out, with its bonds.", "film's_making": "The film is modelled by 8 cubic, periodic and stoichiometric cells of 168 atoms, with no surface and no hydrogen of their own. A learned potential cooled each from a melt, at 10 K/ps from 1,900 to 700 K, in a swollen box that it then released, which left it less dense, with wider voids. r²SCAN relaxed the cells to zero pressure, though a cube keeps a shear stress of about 1 GPa, and aged them: it put a vacancy (neutral, and +2) or a proton at each O, or a hydride beside each metal atom, relaxed, undid that and relaxed again, and kept any form that was over 0.04 eV lower with no O–O or metal–metal bond. A wider search can still find lower ones. A sputtered or ALD film isn't made so, and its structure may differ.", "known_errors": "At 30 sites of ten such defects in three compositions, r²SCAN's search was repeated with up to twice the starts and other random shakes. Of their 55 forms, 51 kept their energy within 0.05 eV. The other four differed by 0.3 to 0.5 eV (20 to 35% of r²SCAN's mean gap), two each way, so a search can miss a lower form. In cells four times as large, relaxed again in r²SCAN at the lower cutoff and with no new search, 55 formation energies moved by 0.13 eV, and 39 levels by 0.12 (root mean squares; both about 9% of that gap). Those of charged added O, of two holes and of two trapped electrons moved by up to 0.5. One lone hole spread further there. At the same structures, 16 r²SCAN levels differed in VASP by 0.04 eV, and 47 formation energies by 0.08 (root mean squares; 3 and 6% of that gap). From each method's conduction edge, 27 two-electron levels of added O, and of N, F or Cl in an O's place, lay on average 0.60 eV higher in r²SCAN than in the RPA with G₀W₀'s edge, and 0.42 higher in HSE06 (20 and 14% of G₀W₀'s gap). DD-PBE0's and HISS's differed from the RPA's by 2 and 4% of it (root mean squares).", "lab_check": "No energy or level of this defect in an amorphous film was compared with a measurement, so those and their trends with composition are unchecked. We found no sound measured energy of a peroxide of In, Ga or Zn. In crystals, the enthalpies of making Li₂O₂, SrO₂ and BaO₂ from their metals' oxides and O₂ were compared with measured ones, at 298 K and with r²SCAN's harmonic modes. HSE06's were too high by 0.29 eV for each added O (a root mean square; 49% of their size), which misses our bar of 0.2 eV, DD-PBE0's by 49%, HISS's by 41% and r²SCAN's by 27%. HSE06's changes between metals were off by 17% of the measured changes, within our bar of 50%. In crystalline β-Ga₂O₃ a spin resonance is put down to a hole that traps itself on one O, though that is disputed. r²SCAN's search found none there, which is a miss. HSE06's direct relaxation was added after that, and so doesn't count, but traps one, with its level 0.14 eV (3% of the gap) over the valence edge. HSE06's gap of amorphous InGaZnO₄ is 21% under measured ones, and DD-PBE0's and HISS's are 8 to 9% over.", "cell": {"atoms": "In24 Ga24 Zn24 O96", "side_Å": 13.19, "film's_density_g/cm³": 5.24}, "site": "cell 5, site 106, an O that was chosen for having the largest share of its cell's highest filled level in r²SCAN", "that_O_in_the_perfect_film": {"its_metals_(and_how_many_O_each_has)": "Ga at 1.81 Å (4 O), Zn at 1.93 Å (4 O), Zn at 1.95 Å (4 O)", "Bader_charge_e": -1.31, "electron's_potential_energy_over_the_mean_at_O_eV": 0.71, "atoms_within_3.5_Å_of_it_xyz": "O 0.00 0.00 0.00; Ga -1.60 0.61 0.59; Zn 0.87 -1.54 0.77; Zn 1.10 0.63 -1.48; O 2.48 1.06 -0.10; O -0.90 -2.52 0.76; Ga 2.08 0.98 1.69; O -1.71 2.37 0.14; O 1.78 -0.74 2.26; O -2.98 -0.40 -0.06; O -1.65 0.51 2.47; Zn -2.18 -2.02 -0.68; O 1.67 -1.14 -2.30; O -0.03 1.84 -2.52; O 0.77 2.31 1.99; O -1.45 -1.36 -2.44; Zn -1.32 0.53 -3.12; In 0.08 3.47 0.11"}, "cell's_gap_eV": {"r²SCAN": 1.35, "HSE06": 2.49, "DD-PBE0": 3.74, "HISS": 3.38, "HSE06, relaxed": 2.54}, "calculated_static_permittivity_in_the_correction": 10.0, "charges": [{"charge": "+2", "starting_structures": "48, of which 5 shared their charge with a band, or had no bond to hold it", "it_is": "a peroxide ion", "bonds": ["O–O at 1.496 Å"], "its_anions": [{"atom": "O", "its_metals_(and_how_many_O_each_has)": "Ga at 1.96 Å (4 O), Zn at 2.05 Å (4 O)", "Bader_charge_e": -0.71}, {"atom": "O", "its_metals_(and_how_many_O_each_has)": "Ga at 1.95 Å (4 O), Zn at 2.13 Å (4 O), Zn at 2.15 Å (4 O)", "Bader_charge_e": -0.73}], "from_the_chosen_site_Å": 1.86, "film's_change": {"furthest_move": "O by 1.12 Å", "move_over_0.5_Å": "3 O and 1 Zn", "bonds_broken": "2 Zn–O", "bonds_made": "1 Zn–O"}, "atoms_within_3.5_Å_xyz": "O 0.35 0.64 -0.16; O -0.35 -0.64 0.16; Ga -0.98 2.05 0.13; Zn -1.80 -0.38 -1.41; Ga 0.63 -2.15 -0.59; Zn 2.36 0.25 -0.03; Zn -0.53 -1.55 2.08; O -2.41 1.21 -0.58; O 2.35 -1.64 -0.21; O -0.83 0.31 -2.98; O -1.05 2.20 1.97; O 2.59 0.89 1.77; O 0.62 -2.13 -2.40; O -2.33 -2.15 -1.29; Ga 0.82 -0.56 -3.35", "its_own_atoms'_wavenumbers_cm⁻¹": [828, 555, 448, 341, 276, 216], "formation_energy_eV": {"r²SCAN": 3.57, "HSE06": 4.02, "DD-PBE0": 5.12, "HISS": 4.96, "HSE06, relaxed": 4.05}, "of_which_the_images'_correction_in_r²SCAN_eV": 0.58}, {"charge": "+1", "starting_structures": "12, of which 12 spread the hole over many atoms", "no_form_in_r²SCAN": "r²SCAN found none here.", "the_hole_as_it_relaxed_in_HSE06_directly,_with_that_method's_lengths_and_spins": {"atoms_with_at_least_0.1_of_the_hole's_spin": [{"atom": "O", "its_metals_(and_how_many_O_each_has)": "Ga at 1.90 Å (4 O), Zn at 2.05 Å (4 O), Zn at 2.12 Å (4 O)", "spin": 0.69}, {"atom": "O", "its_metals_(and_how_many_O_each_has)": "Ga at 1.87 Å (4 O), Zn at 2.00 Å (4 O), Zn at 2.04 Å (4 O), Zn at 2.06 Å (4 O)", "spin": 0.14, "from_the_first_Å": 2.45}], "from_the_chosen_site_Å": 0.24, "from_the_other_charges'_forms_Å": {"+2": 1.6}, "film's_change": {"furthest_move": "O by 0.27 Å"}, "formation_energy_eV": {"HSE06, relaxed": 2.26}}}], "levels_from_the_conduction_edge_eV": {"(+2/0)": {"r²SCAN": -1.78, "HSE06": -2.01, "DD-PBE0": -2.56, "HISS": -2.48, "HSE06, relaxed": -2.03}, "(+2/+1)": {"HSE06, relaxed": -1.79}, "(+1/0)": {"HSE06, relaxed": -2.26}}, "those_levels_over_the_valence_edge_eV": {"(+2/0)": {"r²SCAN": -0.43, "HSE06": 0.48, "DD-PBE0": 1.18, "HISS": 0.9, "HSE06, relaxed": 0.52}, "(+2/+1)": {"HSE06, relaxed": 0.76}, "(+1/0)": {"HSE06, relaxed": 0.28}}, "correlation_energy_U,_the_second_electron's_level_less_the_first's_eV": {"HSE06, relaxed": -0.48}, "notes": ["In r²SCAN the level (+2/0) is under the valence edge, so that charge's holes would rather be in the band."], "note_on_the_runs": "A run of rough relaxations has up to four, with the time of all and the steps of the longest.", "run_times": ["rough r²SCAN relaxations of a search, in our DFT code, 32 runs (168 atoms): 243 to 2,363 s each on 4 vCPUs (AMD EPYC, Intel Xeon).", "relaxations with a learned potential, and not DFT (168 atoms): 6 s on one shared H100.", "r²SCAN relaxation and single point, in our DFT code, 2 runs (168 atoms): 262 to 909 s each on 8 vCPUs (AMD EPYC, Intel Xeon).", "single points in HSE06, DD-PBE0, HISS, with the search for lower states, in our DFT code (168 atoms): 48 s on one H100.", "HSE06 relaxation and single point, in our DFT code, 2 runs (168 atoms): 24 to 57 s each on one H100.", "r²SCAN force constants by finite differences, in our DFT code, 2 runs (168 atoms): 159 to 1,023 s each on 8 vCPUs (AMD EPYC, Intel Xeon).", "rough r²SCAN relaxations of a search, in our DFT code (168 atoms): 62 s on 8 vCPUs (AMD EPYC).", "single points in HSE06, DD-PBE0, HISS, with the search for lower states, in our DFT code (168 atoms): 46 s on one H200.", "HSE06 relaxation and single point, in our DFT code (168 atoms): 27 s on one H200.", "single points in r²SCAN, HSE06, DD-PBE0, HISS, with the search for lower states, in our DFT code (168 atoms): 127 s on one H200.", "single points in HSE06, with the search for lower states, in our DFT code (168 atoms): 38 s on one H200."]}